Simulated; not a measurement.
{"formula": "Bi2Te2Se", "space_group": "R-3m", "property": "point defect", "of": {"defect": "Se on Te's site"}, "method": {"name": "HSE06 supercell at one k-point, with the atoms held where r²SCAN+rVV10 left them after a search in PBEsol, and corrected for its size", "program": "VASP 6.6.1, with our DFT code for the band gap and the permittivities, and pydefect 0.10.1 for the correction", "known_error": "This sort of defect wasn't checked systematically, but donors' levels deeper than 0.1 eV were 0.3 eV from measured ones on average, and anion vacancies' 0.5 eV."}, "notes": ["Charges from +2 to −2 were calculated, in a supercell of 50 atoms whose images lie 11.4 Å apart. There, at one mean-value k-point, away from Γ, VASP relaxed 15 defect structures with PBEsol, and then, with r²SCAN+rVV10, the best at each charge that the defect held. A relaxation stops, often at its first step in the second functional, once it is predicted to gain under 4 meV more in the first or 8 meV in the second, and that gain is counted. One that runs out of steps may have up to 50 meV left. The size correction (after Kumagai and Oba) uses a static permittivity of 18 to 83 by axis.", "An electron that might trap itself beside it wasn't sought. Only the nearest neighbours are listed, so longer bonds may be left out.", "The remaining notes are on the crystal's structure and ground state.", "The ground state's two gaps alone don't show whether spin–orbit coupling has inverted the bands.", "Without spin–orbit coupling, the gap in r²SCAN+rVV10 of a compound of Pb, Bi or Po can be far wider than the real one, as it is in PbTe and Bi₂Te₃.", "With spin–orbit coupling a gap in r²SCAN+rVV10 is usually too narrow, unless the bands are inverted, so it needn't be nearer the real one than the gap without."], "structure": {"cell": {"a": 4.303, "c": 30.935}, "sites": [["Bi", "6c", 0, 0, 0.3931], ["Te", "6c", 0, 0, 0.2168], ["Se", "3a", 0, 0, 0]], "relaxed_in": "r²SCAN+rVV10", "starting_structure": "a calculated one from the Materials Project"}, "values": {"host_band_gap_eV": 0.71, "stable_charges": [0], "transition_levels": []}, "ground_state": {"method": "r²SCAN+rVV10", "program": "our DFT code", "energy_above_hull_meV_per_atom": 0, "magnetic_order": "none"}, "notes_on_the_results": {"notes": ["VASP then ran HSE06 on one of the defect's structures and on the perfect cell, with the atoms held. Those are the states that were stable in r²SCAN or might become so, and the hybrid hasn't tested any other charge. The valence-band top is the perfect cell's highest level, moved by r²SCAN's step from its k-point to the true top, and the gap of 0.7 eV is HSE06's by our DFT code. These values leave out spin–orbit coupling, which narrows the ground state's gap by 0.31 eV.", "The defect is neutral at every Fermi level, with no level found in the gap. No positive state was found to be stable in the gap. No negative state was found to be stable in the gap.", "Counting from the valence-band top, the study from r²SCAN+rVV10's energies, in the same gap, has no level in the gap.", "At a charge of 0, it has 3 Bi at 2.86 Å, where Te had 3 Bi at 3.04 Å, and lies 0.3 Å off the site."]}, "run_times": {"this_property": ["Our DFT code, r²SCAN single point, 2 runs (5 atoms): 3 s (64 k-points) and 4 s (338 k-points) on 4 vCPUs (AMD EPYC).", "Our DFT code, r²SCAN single point with band energies, 3 runs (5 atoms): from 6 s (147 k-points, bands at 3 k-points) to 7 s (147 k-points, bands at 88 k-points) on 4 vCPUs (AMD EPYC), summing to 19 s.", "Our DFT code, HSE06 single point with band energies (5 atoms, 100 k-points, bands at 4 k-points): 6.5 min on 16 vCPUs (AMD EPYC).", "Our DFT code, r²SCAN DFPT Γ-point phonons, permittivity and Born charges with their ground state (5 atoms, 338 k-points, further k-points of its own for the field's response): 79 s on 16 vCPUs (AMD EPYC).", "pydefect, finite-size charge corrections, 14 runs: 2 to 4 s each on 4 vCPUs (AMD EPYC), summing to 43 s.", "Its runs, timed or not, include those on the perfect crystal, and the semilocal search for the defect's structures."]}}